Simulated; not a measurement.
{"series": "A film of a tetragonal (P4mm) perovskite-type crystal (001), 17 cation planes thick, ending in BO₂, at the polar bulk's lattice, between SrO-ended SrIrO₃(001) electrodes", "what_changes": "the film", "about": "These values are gathered from the members' own records, and the series may have further members that aren't given here. A pair of members is compared in the methods that have both. The methods disagree on it if two put it in opposite orders, each by more than any stated margin, and it's otherwise too close to tell if one is within that margin. Signs are counted likewise. A percentage is null where the mean size is within the margin. Agreement between methods doesn't show that they're right.", "quantities": [{"quantity": "the electron barrier at the top electrode, with the polarisation pointing towards it, with HSE06's band edges, in eV", "methods_and_checks": ["Each is a shorted, periodic stack at 0 K, relaxed in r²SCAN+rVV10 in VASP from one domain, with interfaces that the learned potential PET-MAD proposed. The other methods are single points on that structure. The electrodes are strained onto the film, by amounts and in cells that can differ between members. An alloy is one ordered arrangement. A stack with an electrode of pure Fe, Co or Ni has collinear spin, and any other has no spin, even if it's magnetic. A barrier is the distance from the Fermi level to the film's band edge, extrapolated to its outermost cations along the straight line of the electrostatic potential at its middle's atoms, whose slope is the field. In a polar (001) fluorite that line is fitted with a tail from each face, which falls to 31% a plane, so its field is the one that the middle would have without the faces' distortions. The values with HSE06's edges are r²SCAN+rVV10's, moved by HSE06's shift of the edge in the film's bulk, so for one bulk their changes are r²SCAN+rVV10's own. These ideal interfaces miss our marks against measured ones, which are rough, oxidised and full of defects. Our 52 barriers with HSE06's edges are a mean of 0.6 eV (28%) off, counting three that we couldn't calculate as wholly wrong, and their changes between electrodes 0.47 eV (94%), with 71% of signs right. In GaN the Fermi level always came out too near the valence band, by up to 1.2 eV. In our own tests, HSE06 in the whole stack differed from its edges alone by a mean of 0.15 eV, and by up to 0.7 (25%). An electrode twice as thick moved two stacks' barriers by up to 0.07 eV (3%), and Quantum ESPRESSO matched VASP's PBEsol barriers to a mean of 0.01 eV (under 1%). Faces of nearly the same energy can have very different barriers, and the search can miss a lower one. Between HfO₂, Hf₀.₅Zr₀.₅O₂ and ZrO₂ on one electrode, beyond the usual shift between those films, 30% of the barriers differed by over 0.25 eV (14% of their mean), and the worst by 2.5 eV, which can reverse the change on switching. So such a difference may come from the face that was found, and not from the film or electrode."], "members": [{"member": "BaTiO₃", "note": "Its cell has 16 Å², with an electrode strained by up to 0%. It has doubts on spin and a band edge that may pin a lower method.", "HSE06's edges on r²SCAN+rVV10's line-up": 0.86}, {"member": "KNbO₃", "note": "Its cell has 16 Å², with an electrode strained by up to 0%. It has doubts on the k-mesh. ", "HSE06's edges on r²SCAN+rVV10's line-up": -0.28}, {"member": "PbTiO₃", "note": "Its cell has 15 Å², with an electrode strained by up to 2%. It has doubts on the k-mesh and carriers that may spill into the film in r²SCAN+rVV10.", "HSE06's edges on r²SCAN+rVV10's line-up": 0.44}, {"member": "PbZr₀.₅Ti₀.₅O₃", "note": "Its cell has 32 Å², with an electrode strained by up to 1%. It has doubts on spin and carriers that may spill into the film in r²SCAN+rVV10.", "HSE06's edges on r²SCAN+rVV10's line-up": 0.5}]}, {"quantity": "the electron barrier at the top electrode, with the polarisation pointing towards it, in eV", "methods_and_checks": ["Each is a shorted, periodic stack at 0 K, relaxed in r²SCAN+rVV10 in VASP from one domain, with interfaces that the learned potential PET-MAD proposed. The other methods are single points on that structure. The electrodes are strained onto the film, by amounts and in cells that can differ between members. An alloy is one ordered arrangement. A stack with an electrode of pure Fe, Co or Ni has collinear spin, and any other has no spin, even if it's magnetic. A barrier is the distance from the Fermi level to the film's band edge, extrapolated to its outermost cations along the straight line of the electrostatic potential at its middle's atoms, whose slope is the field. In a polar (001) fluorite that line is fitted with a tail from each face, which falls to 31% a plane, so its field is the one that the middle would have without the faces' distortions. These ideal interfaces miss our marks against measured ones, which are rough, oxidised and full of defects. Our 52 barriers with HSE06's edges are a mean of 0.6 eV (28%) off, counting three that we couldn't calculate as wholly wrong, and their changes between electrodes 0.47 eV (94%), with 71% of signs right. In GaN the Fermi level always came out too near the valence band, by up to 1.2 eV. In our own tests, HSE06 in the whole stack differed from its edges alone by a mean of 0.15 eV, and by up to 0.7 (25%). An electrode twice as thick moved two stacks' barriers by up to 0.07 eV (3%), and Quantum ESPRESSO matched VASP's PBEsol barriers to a mean of 0.01 eV (under 1%). Faces of nearly the same energy can have very different barriers, and the search can miss a lower one. Between HfO₂, Hf₀.₅Zr₀.₅O₂ and ZrO₂ on one electrode, beyond the usual shift between those films, 30% of the barriers differed by over 0.25 eV (14% of their mean), and the worst by 2.5 eV, which can reverse the change on switching. So such a difference may come from the face that was found, and not from the film or electrode."], "members": [{"member": "BaTiO₃", "note": "Its cell has 16 Å², with an electrode strained by up to 0%. It has doubts on spin and a band edge that may pin a lower method.", "r²SCAN+rVV10": 0.46, "PBEsol": 0.21, "LDA": 0.16, "RPBE": 0.26, "TASK": 0.65}, {"member": "KNbO₃", "note": "Its cell has 16 Å², with an electrode strained by up to 0%. It has doubts on the k-mesh. ", "r²SCAN+rVV10": -0.5, "PBEsol": -0.49, "LDA": -0.49, "TASK": -0.54}, {"member": "PbTiO₃", "note": "Its cell has 15 Å², with an electrode strained by up to 2%. It has doubts on the k-mesh and carriers that may spill into the film in r²SCAN+rVV10.", "r²SCAN+rVV10": -0.08, "PBEsol": -0.19, "LDA": -0.21, "RPBE": -0.18, "TASK": 0.05}, {"member": "PbZr₀.₅Ti₀.₅O₃", "note": "Its cell has 32 Å², with an electrode strained by up to 1%. It has doubts on spin and carriers that may spill into the film in r²SCAN+rVV10.", "r²SCAN+rVV10": 0.19, "PBEsol": -0.03, "LDA": -0.08, "RPBE": 0.02, "TASK": 0.36}]}, {"quantity": "the electron barrier at the top electrode, with the polarisation pointing away from it, with HSE06's band edges, in eV", "methods_and_checks": ["Each is a shorted, periodic stack at 0 K, relaxed in r²SCAN+rVV10 in VASP from one domain, with interfaces that the learned potential PET-MAD proposed. The other methods are single points on that structure. The electrodes are strained onto the film, by amounts and in cells that can differ between members. An alloy is one ordered arrangement. A stack with an electrode of pure Fe, Co or Ni has collinear spin, and any other has no spin, even if it's magnetic. A barrier is the distance from the Fermi level to the film's band edge, extrapolated to its outermost cations along the straight line of the electrostatic potential at its middle's atoms, whose slope is the field. In a polar (001) fluorite that line is fitted with a tail from each face, which falls to 31% a plane, so its field is the one that the middle would have without the faces' distortions. The values with HSE06's edges are r²SCAN+rVV10's, moved by HSE06's shift of the edge in the film's bulk, so for one bulk their changes are r²SCAN+rVV10's own. These ideal interfaces miss our marks against measured ones, which are rough, oxidised and full of defects. Our 52 barriers with HSE06's edges are a mean of 0.6 eV (28%) off, counting three that we couldn't calculate as wholly wrong, and their changes between electrodes 0.47 eV (94%), with 71% of signs right. In GaN the Fermi level always came out too near the valence band, by up to 1.2 eV. In our own tests, HSE06 in the whole stack differed from its edges alone by a mean of 0.15 eV, and by up to 0.7 (25%). An electrode twice as thick moved two stacks' barriers by up to 0.07 eV (3%), and Quantum ESPRESSO matched VASP's PBEsol barriers to a mean of 0.01 eV (under 1%). Faces of nearly the same energy can have very different barriers, and the search can miss a lower one. Between HfO₂, Hf₀.₅Zr₀.₅O₂ and ZrO₂ on one electrode, beyond the usual shift between those films, 30% of the barriers differed by over 0.25 eV (14% of their mean), and the worst by 2.5 eV, which can reverse the change on switching. So such a difference may come from the face that was found, and not from the film or electrode."], "members": [{"member": "BaTiO₃", "note": "Its cell has 16 Å², with an electrode strained by up to 0%. It has doubts on spin and a band edge that may pin a lower method."}, {"member": "KNbO₃", "note": "Its cell has 16 Å², with an electrode strained by up to 0%. It has doubts on the k-mesh. ", "HSE06's edges on r²SCAN+rVV10's line-up": 0.3}, {"member": "PbTiO₃", "note": "Its cell has 15 Å², with an electrode strained by up to 2%. It has doubts on the k-mesh and carriers that may spill into the film in r²SCAN+rVV10.", "HSE06's edges on r²SCAN+rVV10's line-up": 1.95}, {"member": "PbZr₀.₅Ti₀.₅O₃", "note": "Its cell has 32 Å², with an electrode strained by up to 1%. It has doubts on spin and carriers that may spill into the film in r²SCAN+rVV10.", "HSE06's edges on r²SCAN+rVV10's line-up": 2.67}]}, {"quantity": "the electron barrier at the top electrode, with the polarisation pointing away from it, in eV", "methods_and_checks": ["Each is a shorted, periodic stack at 0 K, relaxed in r²SCAN+rVV10 in VASP from one domain, with interfaces that the learned potential PET-MAD proposed. The other methods are single points on that structure. The electrodes are strained onto the film, by amounts and in cells that can differ between members. An alloy is one ordered arrangement. A stack with an electrode of pure Fe, Co or Ni has collinear spin, and any other has no spin, even if it's magnetic. A barrier is the distance from the Fermi level to the film's band edge, extrapolated to its outermost cations along the straight line of the electrostatic potential at its middle's atoms, whose slope is the field. In a polar (001) fluorite that line is fitted with a tail from each face, which falls to 31% a plane, so its field is the one that the middle would have without the faces' distortions. These ideal interfaces miss our marks against measured ones, which are rough, oxidised and full of defects. Our 52 barriers with HSE06's edges are a mean of 0.6 eV (28%) off, counting three that we couldn't calculate as wholly wrong, and their changes between electrodes 0.47 eV (94%), with 71% of signs right. In GaN the Fermi level always came out too near the valence band, by up to 1.2 eV. In our own tests, HSE06 in the whole stack differed from its edges alone by a mean of 0.15 eV, and by up to 0.7 (25%). An electrode twice as thick moved two stacks' barriers by up to 0.07 eV (3%), and Quantum ESPRESSO matched VASP's PBEsol barriers to a mean of 0.01 eV (under 1%). Faces of nearly the same energy can have very different barriers, and the search can miss a lower one. Between HfO₂, Hf₀.₅Zr₀.₅O₂ and ZrO₂ on one electrode, beyond the usual shift between those films, 30% of the barriers differed by over 0.25 eV (14% of their mean), and the worst by 2.5 eV, which can reverse the change on switching. So such a difference may come from the face that was found, and not from the film or electrode."], "members": [{"member": "BaTiO₃", "note": "Its cell has 16 Å², with an electrode strained by up to 0%. It has doubts on spin and a band edge that may pin a lower method.", "r²SCAN+rVV10": 1.09, "PBEsol": 0.77, "RPBE": 0.84, "TASK": 1.35}, {"member": "KNbO₃", "note": "Its cell has 16 Å², with an electrode strained by up to 0%. It has doubts on the k-mesh. ", "r²SCAN+rVV10": 0.08, "PBEsol": -0.03, "LDA": -0.04, "RPBE": -0.01, "TASK": 0.19}, {"member": "PbTiO₃", "note": "Its cell has 15 Å², with an electrode strained by up to 2%. It has doubts on the k-mesh and carriers that may spill into the film in r²SCAN+rVV10.", "r²SCAN+rVV10": 1.42, "PBEsol": 1.06, "LDA": 1.01, "RPBE": 1.12, "TASK": 1.71}, {"member": "PbZr₀.₅Ti₀.₅O₃", "note": "Its cell has 32 Å², with an electrode strained by up to 1%. It has doubts on spin and carriers that may spill into the film in r²SCAN+rVV10.", "r²SCAN+rVV10": 2.36, "PBEsol": 1.89, "LDA": 1.84, "RPBE": 1.98, "TASK": 2.79}]}, {"quantity": "the upward polarisation in the film's middle, as a share of the bulk's at the same strain, after relaxing from the upward state", "methods_and_checks": ["Each is a shorted, periodic stack at 0 K, relaxed in r²SCAN+rVV10 in VASP from one domain, with interfaces that the learned potential PET-MAD proposed. The other methods are single points on that structure. The electrodes are strained onto the film, by amounts and in cells that can differ between members. An alloy is one ordered arrangement. A stack with an electrode of pure Fe, Co or Ni has collinear spin, and any other has no spin, even if it's magnetic. The barriers' changes on switching also miss our mark. Eight are a mean of 0.7 eV (130%) from measured ones, which is worse than guessing no change. SrRuO₃'s screening length on BaTiO₃ is 2.1 and 3.4 times two measured ones. An electrode twice as thick moved two stacks' changes by 0.05 eV (14 and 10%). Faces of nearly the same energy can have very different barriers, and the search can miss a lower one. Between HfO₂, Hf₀.₅Zr₀.₅O₂ and ZrO₂ on one electrode, beyond the usual shift between those films, 30% of the barriers differed by over 0.25 eV (14% of their mean), and the worst by 2.5 eV, which can reverse the change on switching. So such a difference may come from the face that was found, and not from the film or electrode."], "members": [{"member": "BaTiO₃", "note": "Its cell has 16 Å², with an electrode strained by up to 0%. It has doubts on spin and a band edge that may pin a lower method.", "r²SCAN+rVV10": 0.75}, {"member": "KNbO₃", "note": "Its cell has 16 Å², with an electrode strained by up to 0%. It has doubts on the k-mesh. ", "r²SCAN+rVV10": 0.71}, {"member": "PbTiO₃", "note": "Its cell has 15 Å², with an electrode strained by up to 2%. It has doubts on the k-mesh and carriers that may spill into the film in r²SCAN+rVV10.", "r²SCAN+rVV10": 0.6}, {"member": "PbZr₀.₅Ti₀.₅O₃", "note": "Its cell has 32 Å², with an electrode strained by up to 1%. It has doubts on spin and carriers that may spill into the film in r²SCAN+rVV10.", "r²SCAN+rVV10": 0.79}]}, {"quantity": "the top electrode's electron barrier with the polarisation pointing away from it, less that with it pointing towards it, in eV", "methods_and_checks": ["Each is a shorted, periodic stack at 0 K, relaxed in r²SCAN+rVV10 in VASP from one domain, with interfaces that the learned potential PET-MAD proposed. The other methods are single points on that structure. The electrodes are strained onto the film, by amounts and in cells that can differ between members. An alloy is one ordered arrangement. A stack with an electrode of pure Fe, Co or Ni has collinear spin, and any other has no spin, even if it's magnetic. A barrier is the distance from the Fermi level to the film's band edge, extrapolated to its outermost cations along the straight line of the electrostatic potential at its middle's atoms, whose slope is the field. In a polar (001) fluorite that line is fitted with a tail from each face, which falls to 31% a plane, so its field is the one that the middle would have without the faces' distortions. A cubic electrode on a perovskite starts from one registry in both polarities, and otherwise each polarity has its own lowest interfaces. A change in their bonding can outweigh the imperfect screening, and reverse the sign. The barriers' changes on switching also miss our mark. Eight are a mean of 0.7 eV (130%) from measured ones, which is worse than guessing no change. SrRuO₃'s screening length on BaTiO₃ is 2.1 and 3.4 times two measured ones. An electrode twice as thick moved two stacks' changes by 0.05 eV (14 and 10%). Faces of nearly the same energy can have very different barriers, and the search can miss a lower one. Between HfO₂, Hf₀.₅Zr₀.₅O₂ and ZrO₂ on one electrode, beyond the usual shift between those films, 30% of the barriers differed by over 0.25 eV (14% of their mean), and the worst by 2.5 eV, which can reverse the change on switching. So such a difference may come from the face that was found, and not from the film or electrode."], "members": [{"member": "BaTiO₃", "note": "Its cell has 16 Å², with an electrode strained by up to 0%. It has doubts on spin and a band edge that may pin a lower method.", "r²SCAN+rVV10": 0.63, "PBEsol": 0.56, "LDA": 0.57, "RPBE": 0.59, "TASK": 0.7}, {"member": "KNbO₃", "note": "Its cell has 16 Å², with an electrode strained by up to 0%. It has doubts on the k-mesh. "}, {"member": "PbTiO₃", "note": "Its cell has 15 Å², with an electrode strained by up to 2%. It has doubts on the k-mesh and carriers that may spill into the film in r²SCAN+rVV10.", "r²SCAN+rVV10": 1.5, "PBEsol": 1.25, "LDA": 1.21, "RPBE": 1.3, "TASK": 1.66}, {"member": "PbZr₀.₅Ti₀.₅O₃", "note": "Its cell has 32 Å², with an electrode strained by up to 1%. It has doubts on spin and carriers that may spill into the film in r²SCAN+rVV10.", "r²SCAN+rVV10": 2.17, "PBEsol": 1.92, "LDA": 1.92, "RPBE": 1.96, "TASK": 2.42}]}, {"quantity": "the top electrode's effective screening length, in Å", "methods_and_checks": ["Each is a shorted, periodic stack at 0 K, relaxed in r²SCAN+rVV10 in VASP from one domain, with interfaces that the learned potential PET-MAD proposed. The other methods are single points on that structure. The electrodes are strained onto the film, by amounts and in cells that can differ between members. An alloy is one ordered arrangement. A stack with an electrode of pure Fe, Co or Ni has collinear spin, and any other has no spin, even if it's magnetic. A barrier is the distance from the Fermi level to the film's band edge, extrapolated to its outermost cations along the straight line of the electrostatic potential at its middle's atoms, whose slope is the field. In a polar (001) fluorite that line is fitted with a tail from each face, which falls to 31% a plane, so its field is the one that the middle would have without the faces' distortions. The effective screening length is ε₀ times the barrier's change on switching, over the displacement field's. A cubic electrode on a perovskite starts from one registry in both polarities, and otherwise each polarity has its own lowest interfaces. A change in their bonding can outweigh the imperfect screening, and reverse the sign. The barriers' changes on switching also miss our mark. Eight are a mean of 0.7 eV (130%) from measured ones, which is worse than guessing no change. SrRuO₃'s screening length on BaTiO₃ is 2.1 and 3.4 times two measured ones. An electrode twice as thick moved two stacks' changes by 0.05 eV (14 and 10%). Faces of nearly the same energy can have very different barriers, and the search can miss a lower one. Between HfO₂, Hf₀.₅Zr₀.₅O₂ and ZrO₂ on one electrode, beyond the usual shift between those films, 30% of the barriers differed by over 0.25 eV (14% of their mean), and the worst by 2.5 eV, which can reverse the change on switching. So such a difference may come from the face that was found, and not from the film or electrode."], "members": [{"member": "BaTiO₃", "note": "Its cell has 16 Å², with an electrode strained by up to 0%. It has doubts on spin and a band edge that may pin a lower method.", "r²SCAN+rVV10": 0.112}, {"member": "KNbO₃", "note": "Its cell has 16 Å², with an electrode strained by up to 0%. It has doubts on the k-mesh. "}, {"member": "PbTiO₃", "note": "Its cell has 15 Å², with an electrode strained by up to 2%. It has doubts on the k-mesh and carriers that may spill into the film in r²SCAN+rVV10.", "r²SCAN+rVV10": 0.127}, {"member": "PbZr₀.₅Ti₀.₅O₃", "note": "Its cell has 32 Å², with an electrode strained by up to 1%. It has doubts on spin and carriers that may spill into the film in r²SCAN+rVV10.", "r²SCAN+rVV10": 0.152}]}, {"quantity": "the field along the polarisation, in MV/cm", "methods_and_checks": ["Each is a shorted, periodic stack at 0 K, relaxed in r²SCAN+rVV10 in VASP from one domain, with interfaces that the learned potential PET-MAD proposed. The other methods are single points on that structure. The electrodes are strained onto the film, by amounts and in cells that can differ between members. An alloy is one ordered arrangement. A stack with an electrode of pure Fe, Co or Ni has collinear spin, and any other has no spin, even if it's magnetic. A barrier is the distance from the Fermi level to the film's band edge, extrapolated to its outermost cations along the straight line of the electrostatic potential at its middle's atoms, whose slope is the field. In a polar (001) fluorite that line is fitted with a tail from each face, which falls to 31% a plane, so its field is the one that the middle would have without the faces' distortions. A cubic electrode on a perovskite starts from one registry in both polarities, and otherwise each polarity has its own lowest interfaces. A change in their bonding can outweigh the imperfect screening, and reverse the sign. The barriers' changes on switching also miss our mark. Eight are a mean of 0.7 eV (130%) from measured ones, which is worse than guessing no change. SrRuO₃'s screening length on BaTiO₃ is 2.1 and 3.4 times two measured ones. An electrode twice as thick moved two stacks' changes by 0.05 eV (14 and 10%). Faces of nearly the same energy can have very different barriers, and the search can miss a lower one. Between HfO₂, Hf₀.₅Zr₀.₅O₂ and ZrO₂ on one electrode, beyond the usual shift between those films, 30% of the barriers differed by over 0.25 eV (14% of their mean), and the worst by 2.5 eV, which can reverse the change on switching. So such a difference may come from the face that was found, and not from the film or electrode."], "members": [{"member": "BaTiO₃", "note": "Its cell has 16 Å², with an electrode strained by up to 0%. It has doubts on spin and a band edge that may pin a lower method.", "r²SCAN+rVV10": -1.94, "PBEsol": -1.75, "LDA": -1.76, "TASK": -2.17}, {"member": "KNbO₃", "note": "Its cell has 16 Å², with an electrode strained by up to 0%. It has doubts on the k-mesh. "}, {"member": "PbTiO₃", "note": "Its cell has 15 Å², with an electrode strained by up to 2%. It has doubts on the k-mesh and carriers that may spill into the film in r²SCAN+rVV10.", "r²SCAN+rVV10": -4.66, "PBEsol": -3.88, "LDA": -3.76, "RPBE": -4.02, "TASK": -5.16}, {"member": "PbZr₀.₅Ti₀.₅O₃", "note": "Its cell has 32 Å², with an electrode strained by up to 1%. It has doubts on spin and carriers that may spill into the film in r²SCAN+rVV10.", "r²SCAN+rVV10": -6.47, "PBEsol": -5.73, "LDA": -5.71, "RPBE": -5.85, "TASK": -7.22}]}]}